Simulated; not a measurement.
{"formula": "YScO2S", "space_group": "P4mm", "property": "surface energy and band edges", "of": {"face": "(0 0 1)", "terminations": ["half a plane of S, with Y at 1.34 Å beneath it as cut", "half a plane of S, with Sc at 2.50 Å beneath it as cut"]}, "method": {"name": "r²SCAN on a slab", "program": "dft"}, "notes": ["The cut leaves half of one plane on each side, and a face that ends in a whole plane can have very different values.", "The cut breaks 13.7 Y–S (3.02 Å) and 3.4 Sc–S (2.50 Å) bonds per nm², for the two new faces together.", "The slab's two sides differ, so its energy and stress are their means, and any pair of numbers is in the order of the terminations.", "The slab is bare and stoichiometric. A learned potential (PET-OMat) chose its cut.", "The remaining notes are on the crystal's structure and ground state.", "The gap in r²SCAN is typically 20 to 30% too narrow, by our tests."], "caution": "Some of these results are doubtful; see the notes after them.", "structure": {"cell": {"a": 3.82, "c": 5.832}, "sites": [["Y", "1a", 0, 0, 0], ["Sc", "1b", 0.5, 0.5, 0.3408], ["O", "2c", 0.5, 0, 0.2156], ["S", "1b", 0.5, 0.5, 0.7695]], "relaxed_in": "r²SCAN", "starting_structure": "a calculated one from the Open Quantum Materials Database", "slab": {"atoms": 40, "thickness_A": 23.3, "surface_cell": {"a": 3.82, "b": 7.64, "gamma": 90.0}}}, "values": {"mean_surface_energy_J_per_m2": null, "ionisation_energy_eV": null, "electron_affinity_eV": null}, "ground_state": {"method": "r²SCAN", "program": "dft", "energy_above_hull_meV_per_atom": 38, "magnetic_order": "none"}, "notes_on_the_results": {"notes": ["As cut, the slab has an electric field inside, from a polar cut or from charge that passes between its sides, and it wasn't relaxed. Another termination of this face needn't have one. Such a field tilts a slab's levels, and makes its energy depend on its thickness. So its figures are unreliable, and none is given as a value."], "on_the_method": {"known_error": "None applies, since it gives no value."}}, "run_times": {"this_property": ["The learned potential PET-OMat, first guess at the structure, which DFT may not use (5 atoms): 10 s on 4 vCPUs (AMD EPYC).", "The learned potential PET-OMat, screening and relaxations of candidate slabs, 5 runs (at most 128 atoms): from 48 s (1 face) to 2.9 min (12 faces) on 16 vCPUs (AMD EPYC), summing to 6.4 min.", "r²SCAN single point, 15 runs: from 17 s (40 atoms, 18 k-points, cell with vacuum) to 3.3 min (70 atoms, 64 k-points, cell with vacuum) on 16 vCPUs, summing to 14 min.", "r²SCAN single point, 16 runs: from 7 s (5 atoms, 198 k-points) to 1.8 min (5 atoms, 2,700 k-points) on 4 vCPUs, summing to 9.8 min.", "r²SCAN relaxation in a fixed cell, 4 runs (10 k-points, cell with vacuum): from 21 s (40 atoms, 5 steps) to 48 s (60 atoms, 7 steps) on 16 vCPUs, summing to 2.4 min.", "r²SCAN single point with band energies, 2 runs (60 atoms, 12 k-points, bands at 21 k-points, cell with vacuum): 56 to 78 s each on 16 vCPUs (AMD EPYC).", "r²SCAN single point with band energies, 2 runs (5 atoms, bands at 1 k-point): 4 s (108 k-points) and 7 s (64 k-points) on 4 vCPUs.", "HSE06 single point with band energies (5 atoms, 64 k-points, bands at 1 k-point): 9 s on 16 vCPUs (AMD EPYC).", "HSE06 single point, 2 runs (40 atoms, 8 k-points, cell with vacuum): 86 s to 2.4 min each on 16 vCPUs.", "Together these used 8.4 vCPU-hours.", "These runs were for 8 cuts of its faces together."]}}